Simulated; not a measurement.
{"formula": "Au2GaAl3", "space_group": "P-4m2", "property": "optical response and colour of a metal", "method": {"name": "r²SCAN", "program": "dft", "known_error": "In our tests on 21 metals, its reflectance near 633 nm missed the measured one by 4 percentage points in the median, but by 19 to 28 in copper, TiN and AuAl₂, and in an earlier test by 38 in VN."}, "notes": ["The spectrum is that of independent particles, without local fields or spin–orbit coupling. The free electrons' damping isn't calculated, but taken as 0.1 eV. The transitions between bands are smeared by 0.1 eV, and their lifetimes, which would smooth peaks and dips, are left out.", "A reflectance is a flat surface's at normal incidence, and the colour is that of its mirror reflection in daylight. They and ε are means over polarisations. The film is free-standing and has that mean ε, and the sunlight is AM1.5G. The sphere is far smaller than the wavelength, and a value for a range is a mean over photon energy. The dip is the lowest clear local minimum from 390 to 750 nm, and its place is only rough.", "r²SCAN puts the filled d bands of Au too high, so any transitions from them begin too low, in a true metal by some tenths of an eV.", "The lowest plasmon is taken as the first energy at which ε₁ rises through zero with an ε₂ under 2, or under 5 if that zero is sharp. The strongest peak of energy loss can lie far higher. Over 8 eV ε₁ often grazes zero, so the plasmon can be many eV wide, and another zero could have counted. Its energy hasn't been tested against measurement."], "structure": {"cell": {"a": 4.258, "c": 6.007}, "sites": [["Au", "2g", 0, 0.5, 0.2547], ["Ga", "1a", 0, 0, 0], ["Al", "1b", 0.5, 0.5, 0], ["Al", "1c", 0.5, 0.5, 0.5], ["Al", "1d", 0, 0, 0.5]], "relaxed_in": "r²SCAN", "starting_structure": "a calculated one from the Open Quantum Materials Database"}, "values": {"unscreened_plasma_energy_of_free_electrons_eV": 7.65, "least_unscreened_plasma_energy_over_polarisations_eV": 7.42, "polarisation_of_plasmon_and_onset": "none, as they are those of the mean ε", "lowest_plasmon_eV": 15.26, "interband_onset_eV": null, "reflectance_percent": {"450 nm": 47, "550 nm": 27, "633 nm": 58, "650 nm": 64}, "permittivity_at_633_nm": {"ε1": -4.4, "ε2": 4.6}, "dip_in_reflectance": {"wavelength_nm": 530, "reflectance_percent": 26}, "interband_ε2": {"0.5 eV": 34, "0.75 eV": 11, "1 eV": 5.4, "1.25 eV": 3.4, "1.5 eV": 3.1, "2 eV": 4.0, "3 eV": 20, "5 eV": 6.8}, "plasmonic_quality_−ε1/ε2_at_633_nm": 0.95, "colour_CIELAB": {"L*": 65, "a*": 28, "b*": -13, "C*": 31}, "sunlight_absorbed_by_an_opaque_piece_percent": 30, "daylight_through_a_10_nm_film_percent": 56, "width_of_hyperbolic_range_eV": 0.0, "absorption_of_a_small_sphere_in_water_um2_per_um3": {"400 to 700 nm": 21, "700 to 1350 nm": 3.2}, "mean_interband_ε2_from_800_to_2500_nm": 8.6}, "ground_state": {"method": "r²SCAN", "program": "dft", "energy_above_hull_meV_per_atom": 5, "magnetic_order": "none"}, "notes_on_the_results": {"notes": ["The free electrons' plasma energy is 7.65 eV (7.8 across c and 7.4 along c). The mean ε₁ first rises through zero at 2.17 eV, but with an ε₂ of 5.1 that is too damped to count as a plasmon. The lowest zero that is sharp, or has little loss, is the plasmon at 15.26 eV.", "Up to 8 eV, the mean ε₂ of the transitions between bands has a local peak of 21 at 3.2 eV. It is already over 1 at 0.3 eV, the lowest energy that is looked at, so no onset is given. A clear window, in which it stays under 1 just above the plasmon, is looked for only where the plasmon lies under 5 eV.", "Between 0.5 and 5 eV, a small sphere of it in water absorbs with its most prominent peak at 2.00 eV, where its cross-section for each volume is 46 μm² per μm³ and ε is −3.6 + 4.5i. By 5 eV that cross-section has risen further, to 77. The sphere's plasmon needs ε₁ near −3.5 and a small ε₂."]}, "run_times": {"this_property": ["r²SCAN single point with independent-particle optics (6 atoms, 490 k-points, 245-point k-mesh for the optics, 64 bands, k·p interpolation between the k-points): 44 s on 4 vCPUs (AMD EPYC)."]}}